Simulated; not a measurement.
{"formula": "LaY4Al2", "space_group": "R-3m", "property": "optical response and colour of a metal", "method": {"name": "r²SCAN", "program": "dft", "known_error": "In our tests on 21 metals, its reflectance near 633 nm missed the measured one by 4 percentage points in the median, but by 19 to 28 in copper, TiN and AuAl₂, and in an earlier test by 38 in VN."}, "notes": ["The spectrum is that of independent particles, without local fields or spin–orbit coupling. The free electrons' damping isn't calculated, but taken as 0.1 eV. The transitions between bands are smeared by 0.1 eV, and their lifetimes, which would smooth peaks and dips, are left out.", "A reflectance is a flat surface's at normal incidence, and the colour is that of its mirror reflection in daylight. They and ε are means over polarisations. The film is free-standing and has that mean ε, and the sunlight is AM1.5G. The sphere is far smaller than the wavelength, and a value for a range is a mean over photon energy.", "r²SCAN misplaces the f levels of La, so the transitions from or to them are unreliable.", "The lowest plasmon is taken as the first energy at which ε₁ rises through zero with an ε₂ under 2, or under 5 if that zero is sharp. The strongest peak of energy loss can lie far higher. Over 8 eV ε₁ often grazes zero, so the plasmon can be many eV wide, and another zero could have counted. Its energy hasn't been tested against measurement."], "values": {"unscreened_plasma_energy_of_free_electrons_eV": 2.19, "least_unscreened_plasma_energy_over_polarisations_eV": 1.89, "polarisation_of_plasmon_and_onset": "across c", "lowest_plasmon_eV": 12.14, "interband_onset_eV": null, "reflectance_percent": {"450 nm": 55, "550 nm": 59, "633 nm": 57, "650 nm": 57}, "permittivity_at_633_nm": {"ε1": 0.76, "ε2": 26}, "interband_ε2": {"0.5 eV": 49, "0.75 eV": 37, "1 eV": 37, "1.25 eV": 28, "1.5 eV": 23, "2 eV": 25, "3 eV": 13, "5 eV": 4.8}, "colour_CIELAB": {"L*": 81, "a*": -1, "b*": 3, "C*": 3}, "sunlight_absorbed_by_an_opaque_piece_percent": 43, "daylight_through_a_10_nm_film_percent": 20, "width_of_hyperbolic_range_eV": 0.0, "absorption_of_a_small_sphere_in_water_um2_per_um3": {"400 to 700 nm": 15, "700 to 1350 nm": 4.9}, "mean_interband_ε2_from_800_to_2500_nm": 34}, "structure": {"cell": {"a": 5.396, "c": 23.697}, "sites": [["La", "3a", 0, 0, 0], ["Y", "6c", 0, 0, 0.1545], ["Y", "6c", 0, 0, 0.4182], ["Al", "6c", 0, 0, 0.2804]], "relaxed_in": "r²SCAN", "starting_structure": "a calculated one from the Alexandria database"}, "ground_state": {"method": "r²SCAN", "program": "dft", "energy_above_hull_meV_per_atom": 64, "magnetic_order": "none"}, "notes_on_the_results": {"notes": ["The free electrons' plasma energy is 2.19 eV (2.3 across c and 1.9 along c). The plasmon is given for light polarised across c, where the crystal conducts best. That polarisation's ε₁ first rises through zero at 0.26 eV, but with an ε₂ of 92 that is too damped to count as a plasmon. The lowest zero that is sharp, or has little loss, is the plasmon at 12.14 eV.", "For light polarised across c, the ε₂ of the transitions between bands is already over 1 at 0.3 eV, the lowest energy that is looked at, so no onset is given. A clear window, in which it stays under 1 just above the plasmon, is looked for only where the plasmon lies under 5 eV.", "At 633 nm, by axis, ε is −0.82 + 26i across c and 3.9 + 25i along c. Depending on the polarisation, it reflects 58% across c and 55% along c, a contrast of 4 points by the unrounded values.", "The absorption of a small sphere of it in water has no strong, clear peak between 0.5 and 5 eV, but rises to 102 μm² per μm³ by 5 eV. The sphere's plasmon needs ε₁ near −3.5 and a small ε₂.", "From 1.93 eV to 2.10 eV, ε₁ is negative for one polarisation and positive for another. But to count as hyperbolic it has to be larger in size than ε₂ in both, and no such range is 0.05 eV wide. Within that stretch it comes nearest at 2.03 eV, where ε is −2.4 + 25i across c and 2.1 + 25i along c."]}, "run_times": {"this_property": ["r²SCAN single point with independent-particle optics (7 atoms, 320 k-points, 119 bands, k·p interpolation between the k-points): 65 s on 4 vCPUs (AMD EPYC)."]}}